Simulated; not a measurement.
{"formula": "Ba4In3", "space_group": "C2/c", "property": "plasma frequency and Fermi velocity", "method": {"name": "r²SCAN", "program": "The DFT code and BoltzTraP2 26.3.1", "known_error": "In our tests on 28 metals, its plasma frequencies missed the measured ones by 13% in the median and were mostly too high, most of all in the magnets Fe and FeSn, at 1.7 and 2.6 times the measured."}, "notes": ["BoltzTraP2 interpolated the bands from 2121 irreducible k-points. The sums over the Fermi surface are at 300 K, without spin–orbit coupling. The plasma frequency is Drude's, unscreened. All electrons are taken to have one mean free path λ, which isn't calculated. Correlations that make electrons heavier are left out."], "caution": "The crystal's structure or ground state is in some doubt; see the notes after the results.", "structure": {"cell": {"a": 12.069, "b": 7.224, "c": 13.595, "beta": 107.53}, "sites": [["Ba", "8f", 0.0197, 0.2427, 0.0042], ["Ba", "8f", 0.193, 0.421, 0.8069], ["In", "4e", 0, 0.0294, 0.25], ["In", "8f", 0.2273, 0.0702, 0.4278]], "relaxed_in": "r²SCAN", "starting_structure": "a calculated one from the Open Quantum Materials Database"}, "values": {"plasma_frequency_eV": 1.73, "rms_fermi_velocity_1e5_m_per_s": 2.32, "resistivity_times_mean_free_path_1e-16_ohm_m2": 41.7, "lowest_plasma_frequency_eV": 1.36, "highest_plasma_frequency_eV": 2.22, "resistivity_times_mean_free_path_along_best_axis_1e-16_ohm_m2": 26.7, "resistivity_times_mean_free_path_along_worst_axis_1e-16_ohm_m2": 67.3}, "ground_state": {"method": "r²SCAN", "program": "dft", "energy_above_hull_meV_per_atom": 89, "magnetic_order": "none"}, "notes_on_the_results": {"notes": ["The plasma frequency is 2.22 eV at 13° from [101], 1.48 along b and 1.36 at 6° from [10−1], with a root mean square of 1.73. On their own k-mesh, these sums have 0.86 states per eV and atom at the Fermi level.", "The resistivity times λ is 26.7 × 10⁻¹⁶ Ω m² at 8° from [101], 50.8 along b and 67.3 along [10−1], with a harmonic mean of 41.7.", "The remaining notes are on the crystal's structure and ground state.", "Another structure of this formula, one from Alexandria in space group R-3, lies 23 meV per atom below the crystal."]}, "run_times": {"this_property": ["r²SCAN single point with band energies, 10 runs (14 atoms, 96 k-points): from 22 s (bands at 43 k-points) to 3.7 min (bands at 1,061 k-points) on 16 vCPUs, summing to 14 min.", "BoltzTraP2, band interpolation and Boltzmann transport, 5 runs (14 atoms): from 2 s (8 bands, 43 irreducible k-points) to 24 s (9 bands, 2,121 irreducible k-points) on 4 vCPUs (AMD EPYC), summing to 37 s.", "Together these used 3.9 vCPU-hours."]}}